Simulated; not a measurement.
{"step": "H in the O vacancy + H on a nearby anion → the vacancy + H₂, in a cell of charge +2", "site": "a vacancy of O", "place": "1.1 Å into the amorphous HfO₂ from interface 1, monolayer MoS₂ under amorphous HfO₂", "stack": "amorphous HfO₂ on monolayer MoS₂", "series": ["the reactions of one O vacancy (at O160, a vacancy of O) in a stack of amorphous HfO₂ on monolayer MoS₂, by the reagent", "the step H in the O vacancy + H on a nearby anion → the vacancy + H₂, in a cell of charge +2, at the O vacancy of amorphous HfO₂ in a stack of amorphous HfO₂ on monolayer MoS₂, by its depth at interface 1, monolayer MoS₂ under amorphous HfO₂", "H in the O vacancy + H on a nearby anion → the vacancy + H₂, in a cell of charge +2, at the vacancy that O160 leaves in a stack of amorphous HfO₂ on monolayer MoS₂, and in stacks of the same bonding, by the sheet's metal"], "model": "The clean cell has 198 atoms and is 12.7 × 11.0 Å in the plane. It repeats 6 Å of monolayer MoS₂ and 13 Å of amorphous HfO₂, with no vacuum. The periodic stack alternates unstrained monolayer MoS₂ with amorphous HfO₂, whose outermost O atoms are 11 Å apart, across van der Waals gaps. One S atom has a weak bond of 2.9 Å to an exposed Hf. The oxide's faces have 2.9 hydroxyl groups per nm². The oxide was melted and quenched alone, between flat walls, on the learned potential NEP89, and then annealed on the learned potential PET-MAD, while a restraint kept the film from polarising along the normal. This one was chosen from 8 that r²SCAN+rVV10 relaxed, by their energies, gaps, built-in fields and odd coordinations. r²SCAN+rVV10 aged it by keeping whichever of 252 local disturbances lowered it without ordering the glass further, and relaxed its atoms and its period. It is one model of many possible local structures.", "method": "Plane-wave PAW DFT in our DFT code, with waves that fade out about a cutoff of 510 eV and end at 561, the one k-point (¼, ¼, ¼) and 0.01 eV of Gaussian smearing. A model of springs sketched routes for this step, with its possible partners and the sides from which they meet. A learned potential followed those, and proposed 4 routes. The meta-GGA r²SCAN took a single point at each one's top, and relaxed the ends of each, with all atoms free in a fixed lattice. It ran a climbing-image nudged elastic band of five inner images on 2 of them, and the one with about the lowest top is given, with a preference for the named bonds and for low ends. The screened hybrid HSE06 then relaxed that route's ends and band again. The values in the double range-separated hybrid HISS are single points on HSE06's structures. In this stack r²SCAN has rVV10 and HSE06 has D3(BJ), and the others have no dispersion. A charge's periodic images are removed by this study's own solution of Komsa and Pasquarello's model for layered dielectrics. A band edge is the bulk's in the same functional, lined up by the potential in its layer. In the model that corrects for periodic images, the sheet has its bulk crystal's permittivities over one layer's spacing, and a further 0.6 Å of vacuum, with smoothed edges, parts it from the insulator on each side. That width was fitted to the far atoms' potentials in 58 charged states of such stacks with glasses, and in five with h-BN. Every functional's start, top and end were solved with a search for lower electronic states. This is one step at one site of one model, and another mechanism can be lower. The energies have no vibrations, tunnelling or temperature.", "known_errors": "Against 10 measured activation energies of H₂'s reaction with dangling bonds and of the H's loss, with zero-point terms, HSE06 was 0.35 eV off on average (16% of their size). That missed our marks, but beat predicting no change between like cases. The others' mean misses were: HISS 0.36 eV (17%), r²SCAN 0.39 eV (18%). At the Si and Ge of a channel, its barriers counted from H₂ in the gas were on average 0.33 eV too low (21%), and its energies to free an H atom 0.48 eV too high (18%). Some of the measured barriers count from H₂ dissolved in the oxide, which could move that first error by 0.1 eV (6%) either way. Those are all in Si, SiGe, SiC or SiO₂, and no other material's, passivant's or step's energy was checked. In 162 cases drawn at random, a wider search from another seed found a top over 0.1 eV lower in r²SCAN for 11, by up to 1.05 eV (65% of its barrier). In 124 cases, VASP's r²SCAN barrier on the same structures differed by 0.01 eV on average (0.9%).", "notes": ["In HSE06 and r²SCAN an atom over 5 Å away moves by over 0.4 Å between the ends, so the energies may include a change in the stack itself.", "In r²SCAN another route's start, with the reactants placed otherwise, lies 0.52 eV under this one's, so the barrier from there is that much higher.", "The two paths differ in whether Hf52–O143 changes, so some of the functionals' spread may come from that."], "conventions": "The reaction energy is the end's less the start's. Each is this route's own local minimum, with the reactants or the products side by side, and their lowest form can lie well under it. Atoms keep their numbers in the clean stack, but for added ones and the site's own H, which follow those, and z runs across the layers. Each near atom is given in one periodic image, so a bond may cross the cell's edge. An IAO charge is an atom's charge in our DFT code's intrinsic atomic orbitals. This thin cell's gap is wider than the bulk's, so it can hold a carrier on atoms that it would leave in a thick layer.", "bonds_in_HSE06": {"broken": ["Hf52–O95", "Hf74–O143", "Hf75–H199", "O124–H200"], "formed": ["Hf52–O143", "Hf69–O95", "Hf75–O132", "H199–H200"]}, "barrier_eV": {"HSE06": 1.19, "HISS": 1.27, "r²SCAN": 1.08}, "reverse_barrier_eV": {"HSE06": 1.23, "HISS": 1.27, "r²SCAN": 1.12}, "reaction_energy_eV": {"HSE06": -0.04, "HISS": 0.0, "r²SCAN": -0.04}, "agreement_of_the_functionals": {"spread_of_the_barrier": "0.19 eV, or 16% of HSE06's barrier", "all_give_the_reaction_energy_one_sign": true}, "paths": {"HSE06": {"distance_along_it_angstrom": [0.0, 2.04, 3.4, 5.24, 8.42, 9.46, 11.36], "uncorrected_energy_eV": [0.0, 0.57, 1.19, 0.85, 0.02, -0.01, -0.02], "lengths_angstrom": {"Hf52–O95": [2.11, 2.03, 2.05, 2.21, 3.79, 3.81, 3.8], "Hf52–O143": [2.87, 2.63, 2.62, 2.42, 2.12, 2.12, 2.13], "Hf69–O95": [2.96, 2.86, 2.79, 2.54, 2.12, 2.12, 2.12], "Hf69–H199": [1.99, 1.92, 2.07, 2.39, 2.17, 2.19, 2.17], "Hf74–O143": [2.14, 2.16, 2.17, 2.25, 3.49, 3.49, 3.49], "Hf75–O132": [3.32, 2.22, 2.17, 2.22, 2.65, 2.66, 2.68], "Hf75–H199": [2.08, 3.18, 3.79, 3.31, 4.03, 3.92, 4.07], "O124–H200": [0.97, 0.97, 1.33, 2.37, 2.52, 3.01, 3.03], "H199–H200": [2.77, 2.38, 0.95, 0.76, 0.76, 0.76, 0.76]}}, "r²SCAN": {"distance_along_it_angstrom": [0.0, 1.22, 2.51, 3.89, 5.26, 6.86, 8.22], "uncorrected_energy_eV": [0.0, 0.38, 1.08, 0.66, 0.27, 0.0, -0.03], "lengths_angstrom": {"Hf52–O95": [2.1, 2.1, 2.14, 2.66, 3.39, 3.77, 3.78], "Hf69–O95": [2.95, 2.87, 2.78, 2.29, 2.13, 2.11, 2.11], "Hf69–H199": [1.99, 1.97, 2.06, 2.34, 2.25, 2.15, 2.15], "Hf74–O143": [2.15, 2.24, 2.25, 2.39, 3.2, 3.5, 3.5], "Hf75–O132": [3.3, 2.68, 2.27, 2.35, 2.56, 2.61, 2.63], "Hf75–H199": [2.08, 2.5, 3.6, 3.36, 3.52, 4.23, 4.22], "O124–H200": [0.98, 0.97, 1.31, 2.31, 2.36, 2.51, 2.82], "H199–H200": [2.77, 2.51, 0.97, 0.76, 0.76, 0.76, 0.76]}}}, "hydrogen's_vibrations_in_r²SCAN": {"moving_atoms_with_all_others_held": ["H199", "H200"], "harmonic_modes_per_cm": {"start": [581, 763, 919, 1144, 1353, 3450], "top": ["859i", 502, 1045, 1219, 1678, 1746], "end": [240, 350, 407, 1025, 1135, 4083]}, "zero_point_energy_to_add_eV": {"barrier": {"H": -0.125, "D": -0.089}, "reverse_barrier": {"H": -0.065, "D": -0.046}, "reaction_energy": {"H": -0.06, "D": -0.043}}}, "rates": {"about": "Estimates as (kT/h) exp(−barrier/kT), with any zero-point term above, and with no entropy or tunnelling. They are for atoms that already lie as at that end, so the supply of a reactant isn't in them. A barrier under 0.15 eV has none, nor has a path with no top between its ends, or an end that is held or that lies over a dip. The isotope ratio is from the harmonic partition functions of the modes above. An error of 0.1 eV is a factor of 18 at 125 °C, and of 6 at 400 °C.", "forward at 125 °C": {"log10_per_second": {"HSE06": -0.6, "HISS": -1.6, "r²SCAN": 0.8}, "spread_in_decades": 2.4, "rate_over_that_with_D_for_every_moving_H": 3.2}, "forward at 400 °C": {"log10_per_second": {"HSE06": 5.2, "HISS": 4.6, "r²SCAN": 6.0}, "spread_in_decades": 1.4, "rate_over_that_with_D_for_every_moving_H": 2.2}, "reverse at 125 °C": {"log10_per_second": {"HSE06": -1.8, "HISS": -2.3, "r²SCAN": -0.4}, "spread_in_decades": 1.9, "rate_over_that_with_D_for_every_moving_H": 2.7}, "reverse at 400 °C": {"log10_per_second": {"HSE06": 4.4, "HISS": 4.1, "r²SCAN": 5.2}, "spread_in_decades": 1.1, "rate_over_that_with_D_for_every_moving_H": 2.2}}, "electrons_in_HSE06": {"gap of monolayer MoS₂, eV": 2.12, "start": {"iao_charges": {"H199": -0.33, "H200": 0.36, "Hf69": 1.51, "Hf75": 1.43, "O124": -0.79}}, "top": {"iao_charges": {"H199": -0.2, "H200": 0.22, "Hf69": 1.55, "Hf75": 1.52, "O124": -0.8}}, "end": {"iao_charges": {"H199": 0.06, "H200": 0.02, "Hf69": 1.54, "Hf75": 1.53, "O124": -0.79}}}, "ends_in_HSE06": {"start": [{"atom": "H199", "bonds_angstrom": {"Hf69": 1.985, "Hf75": 2.082}, "bond_angles_degrees": [102.6]}, {"atom": "H200", "bonds_angstrom": {"O124": 0.97}}, {"atom": "Hf69", "bonds_angstrom": {"O129": 1.946, "H199": 1.985, "O190": 2.01, "O178": 2.121, "O166": 2.143, "O124": 2.34}}, {"atom": "Hf75", "bonds_angstrom": {"O128": 1.953, "O166": 1.998, "O143": 2.005, "O139": 2.07, "H199": 2.082, "O95": 2.225}}, {"atom": "O124", "bonds_angstrom": {"H200": 0.97, "Hf73": 2.319, "Hf69": 2.34, "Hf53": 2.372}, "bond_angles_degrees": [91.3, 97.8, 102.6, 104.8, 116.6, 144.2]}], "end": [{"atom": "H199", "bonds_angstrom": {"H200": 0.76, "Hf69": 2.173}, "bond_angles_degrees": [81.0]}, {"atom": "H200", "bonds_angstrom": {"H199": 0.76}}, {"atom": "Hf69", "bonds_angstrom": {"O129": 1.969, "O95": 2.121, "O190": 2.122, "O124": 2.127, "H199": 2.173, "O178": 2.196, "O166": 2.273}}, {"atom": "Hf75", "bonds_angstrom": {"O128": 1.953, "O166": 2.025, "O143": 2.03, "O95": 2.093, "O139": 2.106, "O132": 2.676}}, {"atom": "O124", "bonds_angstrom": {"Hf53": 2.115, "Hf69": 2.127, "Hf73": 2.14}, "bond_angles_degrees": [98.8, 107.5, 145.0]}]}, "near_atoms_in_HSE06_angstrom": {"start": {"H200": [0.83, -0.59, -0.31], "H199": [-1.83, 0.15, -0.07], "O124": [0.89, -0.68, 0.65], "Hf69": [-1.3, -1.42, 1.03], "O183": [1.14, 2.03, 0.42], "O95": [-1.27, 1.32, 2.15], "Hf53": [2.52, 0.9, 1.32], "S7": [0.37, -0.43, -2.73], "O178": [0.02, -2.99, 0.5], "Hf77": [-0.59, 2.9, 0.92], "Hf73": [1.75, -2.67, 1.46], "O129": [-1.06, -1.68, 2.94], "O110": [1.72, 0.74, 3.1], "O166": [-3.15, -0.75, 1.89], "O190": [-2.37, -3.06, 0.58], "O157": [3.17, -1.14, 1.8], "O139": [-2.61, 2.86, 0.26], "S2": [-2.82, -0.44, -2.73], "O105": [1.52, -2.24, 3.36], "S27": [-1.23, -3.19, -2.74], "Hf75": [-3.24, 1.09, 1.14], "Mo6": [-1.22, -1.35, -4.26], "Hf63": [-0.99, -4.63, 1.25], "Hf52": [-1.26, 2.13, 4.1], "Hf83": [-3.09, -1.34, 3.85], "O143": [-3.67, 2.44, 2.56], "O128": [-4.8, 0.72, 0.03], "Hf74": [-4.12, 4.01, 1.18], "O132": [-5.8, 1.38, 3.24], "O99": [-5.87, 3.16, 0.97]}, "top, those over 0.1 Å from the start": {"H200": [0.0, 0.0, 0.0], "H199": [-0.87, 0.25, -0.31], "O124": [0.93, -0.59, 0.74], "Hf69": [-1.3, -1.23, 1.07], "O183": [1.02, 2.14, 0.44], "O95": [-1.08, 1.27, 2.29], "Hf53": [2.39, 0.92, 1.23], "S7": [0.42, -0.59, -2.76], "O178": [-0.04, -2.87, 0.56], "Hf77": [-0.78, 2.79, 1.0], "Hf73": [1.72, -2.52, 1.41], "O129": [-1.14, -1.59, 2.96], "O166": [-3.17, -0.46, 1.8], "O190": [-2.42, -2.86, 0.59], "O139": [-2.83, 2.62, 0.39], "S2": [-2.78, -0.59, -2.73], "O105": [1.46, -2.17, 3.33], "S27": [-1.19, -3.34, -2.74], "Hf75": [-4.1, 1.27, 1.37], "Mo6": [-1.19, -1.5, -4.27], "Hf63": [-1.03, -4.53, 1.27], "Hf83": [-3.11, -1.19, 3.8], "O143": [-3.44, 2.66, 2.76], "O128": [-5.19, 0.72, -0.14], "Hf74": [-3.92, 4.17, 1.28], "O132": [-5.54, 1.26, 3.0], "O99": [-5.58, 3.07, 1.13]}, "end, those over 0.1 Å from the start": {"H200": [-1.35, -0.83, -1.05], "H199": [-1.55, -1.57, -1.01], "O124": [0.95, -0.71, 0.91], "Hf69": [-1.11, -1.23, 1.09], "O95": [-1.53, 0.83, 0.79], "Hf53": [2.4, 0.78, 1.29], "S7": [0.2, -0.24, -2.84], "Hf77": [-0.71, 2.83, 0.84], "O129": [-0.97, -1.65, 3.01], "O110": [1.8, 0.65, 3.17], "O190": [-2.28, -2.94, 0.64], "O157": [3.31, -1.18, 1.86], "O139": [-2.89, 2.99, 0.6], "S2": [-2.99, -0.25, -2.84], "O105": [1.65, -2.32, 3.4], "S27": [-1.41, -3.02, -2.87], "Hf75": [-3.54, 1.12, 1.32], "Mo6": [-1.4, -1.16, -4.37], "Hf52": [-1.37, 2.12, 4.36], "Hf83": [-2.97, -1.36, 3.9], "O143": [-3.1, 1.87, 3.16], "O128": [-4.88, 0.67, -0.02], "Hf74": [-4.32, 4.3, 0.97], "O132": [-5.56, 1.26, 3.06], "O99": [-5.77, 3.03, 1.05]}}, "other_routes_in_r²SCAN": ["Its top lies 0.12 eV over the given one's."], "run_times": ["r²SCAN relaxation in our DFT code (198 atoms): 98 s on 16 vCPUs (AMD EPYC).", "r²SCAN single point with a search for lower states in our DFT code, 4 runs (198 to 199 atoms): 418 to 991 s each on 16 vCPUs (AMD EPYC, Intel Xeon).", "sketches of the reaction's routes from a model of springs: 5 s on 2 vCPUs (AMD EPYC).", "searches for saddles and their ends with a learned potential, and not DFT (199 atoms): 22 s on one shared H100.", "r²SCAN single point in our DFT code, 4 runs (199 atoms): 53 to 134 s each on 16 vCPUs (AMD EPYC, Intel Xeon).", "r²SCAN relaxation of a reaction's end in our DFT code, 8 runs (199 atoms): 150 to 576 s each on 16 vCPUs (AMD EPYC, AMD EPYC 9755, Intel Xeon).", "r²SCAN elastic band in our DFT code, 2 runs (199 atoms): 2,139 to 2,669 s each on 16 vCPUs (AMD EPYC, Intel Xeon).", "HSE06 relaxation in our DFT code (198 atoms): 648 s on 16 vCPUs (AMD EPYC).", "HSE06 single point with a search for lower states in our DFT code (198 atoms): 58 s on one H200.", "HSE06 relaxation of a reaction's end in our DFT code, 2 runs (199 atoms): 572 to 3,423 s each on 16 vCPUs (AMD EPYC, Intel Xeon).", "HSE06 elastic band in our DFT code (199 atoms): 248 s on one H100.", "HSE06 single point with a search for lower states in our DFT code, 3 runs (199 atoms): 56 to 57 s each on one H100.", "HISS single point with a search for lower states in our DFT code, 4 runs (198 to 199 atoms): 80 to 92 s each on one H100.", "r²SCAN displacements of hydrogen in our DFT code, 3 runs (199 atoms): 414 to 1,644 s each on 16 vCPUs (AMD EPYC, Intel Xeon)."]}